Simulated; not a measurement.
{"formula": "GaN", "space_group": "P6_3mc", "property": "relaxed structure and ground state", "method": {"name": "OFR2", "program": "VASP 6.6.1", "in_general": "The crystal is relaxed with density functional theory in VASP, a plane-wave PAW code, using OFR2, a meta-GGA functional that takes the density's Laplacian in place of the orbitals' kinetic energy, with spin. DFT starts from a learned potential's guess (PET-MAD or PET-OMat) where that lies near the starting structure, and from the starting structure too where the guess goes far. A few collinear magnetic orders are tried wherever a moment survives, and the relaxation keeps the starting symmetry unless such an order lowers it. All this is at 0 K, for perfectly ordered crystals, without zero-point energy, spin–orbit coupling, a Hubbard U or long-range dispersion forces. VASP gives the energies, forces and stresses, and our own optimiser moves the atoms and the cell, with the stress corrected for the finite cutoff. In our tests 14 of 17 magnets with up to four atoms gave a result, for 4 to 38 core-hours each, and most larger ones hadn't after three hours on 16 CPUs. Its stress missed its energy's slope by enough to move the volumes of elemental H, Mn and Fe by 4 to 5%, and its forces on Zr were noisy by up to 0.08 eV/Å. Two elements that it doesn't take here converged in it to energies that seem too low by over 0.1 eV per atom, and a compound could do the same.", "caveats": ["In our tests this functional took one or more elements, which it isn't run on, to energies that seem too low by over 0.1 eV per atom. A compound could do the same."]}, "structure": {"cell": {"a": 3.19, "c": 5.201}, "sites": [["Ga", "2b", "1/3", "2/3", 0], ["N", "2b", "1/3", "2/3", 0.3764]], "relaxed_in": "OFR2", "starting_structure": "a calculated one from the Materials Project", "before_relaxation": {"space_group": "P6_3mc", "cell": {"a": 3.189, "c": 5.192}, "sites": [["Ga", "2b", "1/3", "2/3", 0], ["N", "2b", "1/3", "2/3", 0.3768]]}}, "values": {"volume_Å3_per_atom": 11.46, "density_g_per_cm3": 6.07, "formation_energy_eV_per_atom": -0.606, "band_gap_eV": 1.8, "least_direct_gap_eV": 1.8, "magnetic_order": "none"}, "notes_on_the_results": {"notes": ["Relaxed GaN: space group P6_3mc, 4 atoms in the primitive cell, 11.46 Å³ per atom, 6.07 g/cm³", "Neighbours: Ga has 4 N (3 at 1.95 and 1 at 1.96 Å) [GaN₄ tetrahedron]. N has 4 Ga (3 at 1.95 and 1 at 1.96 Å). The shortest Ga–Ga distance is 3.19 Å.", "Formation energy: −0.606 eV per atom, from α-Ga (space group Cmce) and N₂ molecules.", "Magnetism: no moments survive from a start with parallel spins.", "Band gap (OFR2): 1.80 eV, direct, at Γ."]}, "run_times": {"this_calculation": ["VASP, OFR2 single point, 2 runs (4 atoms): 39 s (600 k-points) and 47 s (144 k-points, spin-polarised, light settings) on 4 vCPUs.", "The learned potential PET-OMat, finite-difference Hessian to precondition DFT's relaxation (4 atoms): 7 s on 4 vCPUs (Intel Xeon).", "VASP, OFR2 relaxation (4 atoms, 144 k-points, 3 steps): 59 s on 4 vCPUs (Intel Xeon).", "VASP, OFR2 single point with band energies (4 atoms, 245 k-points, bands at 128 k-points): 79 s on 4 vCPUs (AMD EPYC).", "Together these used 15 vCPU-minutes."]}}